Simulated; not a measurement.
{"formula": "PaGeMoO6", "space_group": "P-31c", "property": "relaxed structure and formation energy", "method": {"name": "r²SCAN+U (U = 2.7 eV on Mo)", "program": "our DFT code", "known_error": "On oxides and halides with a U in our tests, it missed measured formation enthalpies by 0.03 eV per atom and volumes by 1% on average."}, "notes": ["A learned potential took the relaxation's first steps, and DFT finished it. No distortion of lower symmetry was looked for, except any that an order of spins or orbitals brings, so the crystal may be unstable against one.", "The values with spin–orbit coupling rest on a further run, with no atom moved and the spins started along c. All the others leave it out. With Pa to Cm we haven't tested the coupling's effect on the formation energy against measurement, and it can differ much between functionals and between programs.", "The hull is built from a list of measured and predicted phases of these elements, in the same method. Most of those were relaxed by a learned potential and then loosely by DFT, which in a few left the potential's cell as it was.", "The energies of the metals with a U, and of O₂, F₂ and Cl₂, each have a shift that is fitted to measured formation enthalpies.", "Through its 6 O, Pa shares edges with 3 Ge, and corners with 6 Mo. Through its 6 O, Ge shares edges with 3 Pa, and corners with 6 Mo. Through its 6 O, Mo shares corners with 6 Pa and 6 Ge.", "Our list of phases has no other structure of this formula, so none was compared.", "Few compounds of Pa have been made, so a missing competing phase is likelier than usual.", "In r²SCAN+U, our DFT code puts Mo₂O₃, of which our lists have no measured sample, 0.2 eV per Mo below a mixture of Mo and MoO₂, with the metal at its fitted energy. VASP, whose U acts on other orbitals, puts it 0.1 eV above. So the energy of a reaction in which trivalent Mo changes its valence is unsure by a few tenths of an eV per Mo, which can bear on the energy above the hull. The U also works against Mo–Mo bonds, and removes the pairs of MoO₂'s measured structure.", "Protactinium has no stable isotope, so this crystal is radioactive.", "Its gap is called direct or indirect in the zone of the magnetic cell, which is twice as large as the crystal's primitive cell and folds its bands.", "The gap in r²SCAN+U may be too narrow, but a U on Mo or W can also open a gap in a crystal that is really a metal.", "r²SCAN+U can choose the wrong magnetic order, or give one to a crystal that really has none."], "values": {"formation_energy_eV_per_atom": -2.564, "energy_above_hull_meV_per_atom": 147, "band_gap_eV": 2.45, "gap_is_direct": false, "least_direct_gap_eV": 2.52, "density_g_per_cm3": 7.6, "volume_Å3_per_atom": 12.03, "magnetic_order": "antiferromagnetic", "kind_of_order_is_decided_in_this_method": true, "net_moment_μB_per_formula_unit": 0.0, "formation_energy_with_spin_orbit_eV_per_atom": -2.576, "band_gap_with_spin_orbit_eV": 2.39, "dimensions_of_bonding": 3, "is_polar": false, "nearest_neighbours_Å": {"Ge–O": 1.91, "Mo–O": 2.17, "Pa–O": 2.18}, "neighbours": {"Pa": "6 O at 2.18 Å [PaO₆ octahedron, angles 76 to 99°]", "Ge": "6 O at 1.91 Å [GeO₆ octahedron, angles 85 to 93°]", "Mo": "6 O at 2.17 Å [MoO₆ octahedron, angles 85 to 95°]", "O": "1 Ge at 1.91 Å, 1 Mo at 2.17 Å and 1 Pa at 2.18 Å"}, "shortest_distances_of_other_pairs_Å": {"Pa–Ge": 3.08, "Pa–Mo": 3.78, "Ge–Mo": 3.78}, "lowest_mixture_of_other_formulas": [{"formula": "Pa2O5", "space_group": "R-3m", "share_of_atoms": 0.389, "formation_energy_eV_per_atom": -3.954, "structure_is_from": "our own calculations"}, {"formula": "GeO2", "space_group": "P4_2/mnm", "share_of_atoms": 0.333, "formation_energy_eV_per_atom": -1.917, "structure_is_from": "the Materials Project"}, {"formula": "Mo2O3", "space_group": "R-3c", "share_of_atoms": 0.278, "formation_energy_eV_per_atom": -1.926, "structure_is_by_analogy": true}], "energy_above_that_mixture_meV_per_atom": 147}, "structure": {"cell": {"a": 5.336, "c": 8.78}, "sites": [["Pa", "2c", "1/3", "2/3", 0.25], ["Ge", "2d", "2/3", "1/3", 0.25], ["Mo", "2b", 0, 0, 0], ["O", "12i", 0.0393, 0.3623, 0.6308]], "relaxed_in": "r²SCAN+U (U = 2.7 eV on Mo)", "before_relaxation": {"source": "a calculated one from the Alexandria database", "space_group": "P-31c", "cell": {"a": 5.379, "c": 9.023}, "sites": [["Pa", "2c", "1/3", "2/3", 0.25], ["Ge", "2d", "2/3", "1/3", 0.25], ["Mo", "2b", 0, 0, 0], ["O", "12i", 0.0359, 0.3612, 0.632]]}}, "notes_on_the_results": {"notes": ["The formation energy is relative to tetragonal Pa, diamond Ge, Mo's fitted energy and O₂'s fitted energy.", "Occupations of the d shells' natural orbitals, out of 1 for each spin, with U = 2.7 eV on Mo: Mo, majority 0.98, 0.97 × 2, 0.28 × 2 and minority 0.24 × 2, 0.09, 0.08 × 2."]}, "run_times": {"relaxation_and_ground_state": ["The learned potential PET-MAD, first guess at the structure, which DFT may not use (18 atoms): 13 s on 4 vCPUs (AMD EPYC).", "Our DFT code, r²SCAN+U single point, 6 runs (18 atoms): from 16 s (48 k-points, light settings) to 40 s (96 k-points, spin-polarised, light settings) on 4 vCPUs (Intel Xeon), summing to 2.9 min.", "Our DFT code, r²SCAN+U single point, 8 runs (spin-polarised): from 15 s (36 atoms, 24 k-points, light settings) to 1.7 min (72 atoms, 24 k-points, light settings) on 16 vCPUs (Intel Xeon), summing to 5.4 min.", "Our DFT code, r²SCAN+U relaxation (18 atoms, 48 k-points, spin-polarised, 6 steps): 41 s on 16 vCPUs (Intel Xeon).", "Our DFT code, r²SCAN+U single point with band energies, 3 runs (36 atoms, spin-polarised): from 32 s (16 k-points, bands at 12 k-points) to 62 s (96 k-points, bands at 10 k-points) on 16 vCPUs (Intel Xeon), summing to 2.5 min.", "Our DFT code, r²SCAN+U+SOC single point with band energies (36 atoms, 16 k-points, bands at 12 k-points): 5.1 min on 16 vCPUs (Intel Xeon).", "Together these used 3.9 vCPU-hours."]}}